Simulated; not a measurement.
{"formula": "Er2Ti2O7", "space_group": "Fd-3m", "property": "elastic stiffness", "method": {"name": "r²SCAN, from the stresses under strains of about 1% with the atoms relaxed, at 0 K", "program": "our DFT code", "known_error": "In our tests of r²SCAN on semiconductors and insulators without moments, the bulk modulus was typically 6% from the measured one (167 crystals), and the shear modulus 4%, mostly too high (57)."}, "notes": ["The constants are the independent ones, in Voigt's notation.", "The first three moduli are a polycrystal's, as Hill's means of Reuss's and Voigt's bounds, and they give the sound speeds and the Debye temperature. The hydrostatic bulk modulus is a single crystal's, in the limit of zero pressure. The minimum conductivity is Cahill's estimate of what vibrations alone would carry in the same solid fully disordered, at high temperature, and isn't the crystal's.", "An elastically stable crystal can still have unstable vibrations.", "With 4f held in the core, any softening from those electrons' order or their response to a strain is left out. In our tests on 19 such crystals of trivalent lanthanides, eight of them elements, the bulk modulus was typically 4% from the measured one.", "The remaining notes are on the crystal's structure and ground state.", "Er is calculated as trivalent, with its 4f electrons held in the core, so their moment and levels are left out. Its PAW file is pslibrary's, regenerated with an added f projector that was set by agreement with VASP.", "The gap in r²SCAN is usually too narrow, but the 4f levels that are left out, above all Pr's and Tb's, can really lie inside a wide gap, and make the real one narrower still."], "caution": "The crystal's structure or ground state is in some doubt; see the notes after the results.", "structure": {"origin_choice": 2, "cell": {"a": 10.027}, "sites": [["Er", "16c", 0, 0, 0], ["Ti", "16d", 0.5, 0.5, 0.5], ["O", "8a", 0.125, 0.125, 0.125], ["O", "48f", 0.4185, 0.125, 0.125]], "relaxed_in": "r²SCAN", "starting_structure": "a calculated one from the Materials Project"}, "values": {"bulk_modulus_GPa": 211, "shear_modulus_GPa": 114, "young_modulus_GPa": 290, "poisson_ratio": 0.27, "elastically_stable": true, "elastic_constants_GPa": {"C11": 379, "C12": 127, "C44": 107}, "density_g_per_cm3": 7.14, "hydrostatic_bulk_modulus_GPa": 211, "bulk_modulus_bounds_GPa": [211, 211], "shear_modulus_bounds_GPa": [114, 115], "universal_anisotropy_index": 0.03, "bulk_over_shear_modulus": 1.85, "young_moduli_along_x_y_z_GPa": [315, 315, 315], "linear_compressibilities_along_x_y_z_per_TPa": [1.58, 1.58, 1.58], "longitudinal_sound_speed_km_per_s": 7.13, "transverse_sound_speed_km_per_s": 4.0, "mean_sound_speed_km_per_s": 4.45, "debye_temperature_K": 588, "minimum_lattice_thermal_conductivity_W_per_m_K": 1.7}, "measured": ["The measured bulk modulus is 220 ± 13 GPa, by high-pressure x-ray diffraction, on a polycrystal (Modak et al., arXiv:2406.04128, 2024).", "A bulk modulus that is fitted to volumes under pressure depends on how fast the fit lets it rise with pressure, and can be off by several per cent. At room temperature it also tends to lie below its value at 0 K.", "Measured: bulk modulus 220 GPa (cubic pyrochlore, powder, high-pressure XRD equation of state).", "Measured: density 7000 kg/m³."], "ground_state": {"method": "r²SCAN", "program": "our DFT code", "energy_above_hull_meV_per_atom": 0, "magnetic_order_without_4f_moments": "none"}, "notes_on_the_results": {"notes": ["The remaining notes are on the crystal's structure and ground state.", "Learned potentials relaxed some other structures of this formula and put them higher, and DFT didn't calculate them, so one may still be lower."]}, "run_times": {"this_property": ["Our DFT code, r²SCAN relaxation in a fixed cell for the elastic constants, 2 runs (22 atoms, 4×4×4 k-mesh, 3 steps): 12 to 13 s each on 16 vCPUs (AMD EPYC)."]}}